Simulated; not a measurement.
{"capacitor": "A film of tetragonal (P4mm) BaTiO₃ (001), 9 cation planes thick, ending in TiO₂, at the polar bulk's lattice, between Pt(001) electrodes", "model": "It's a periodic stack at 0 K, which starts as one domain with abrupt, coherent interfaces, though the search may move their outermost anions. One slab of the electrode joins the film's top to the next image's bottom, which shorts the capacitor. The cell's area is 15.7 Å², each plane has 1 of the film's cations, and the electrodes are strained onto it. All but three planes at each face of the film move sideways as one, so in its middle the octahedra can't tilt, nor the film polarise in its plane. Each electrode is centred on the fourfold axis of a simple perovskite's cell, and the stack is held to whatever symmetry it has.", "method": "Plane-wave PAW DFT in VASP 6.6.1 at 520 eV, with 6 irreducible k-points, Gaussian smearing of 0.15 eV and no spin. For each face the learned potential PET-MAD proposed structures, from the registries that keep a simple perovskite's fourfold axis, at one orientation of the electrode. The whole stack's atoms and its third cell vector were then relaxed in r²SCAN+rVV10, with PET-MAD proposing the steps. Every other method is a single point on that structure. A barrier is the distance from the Fermi level to the film's band edge, extrapolated to its outermost cations along the straight line of the electrostatic potential at its middle's atoms, whose slope is the field. In a polar (001) fluorite that line is fitted with a tail from each face, which falls to 31% a plane, so its field is the one that the middle would have without the faces' distortions. r²SCAN+rVV10's edges are those of a crystal that repeats the film's middle, on a Γ-centred mesh and without spin–orbit coupling. Each other method's edges are those, moved by its difference from r²SCAN+rVV10 in the bulk. r²SCAN+rVV10, PBEsol, LDA and RPBE, whose gaps are too small, are each self-consistent in the whole stack, as is TASK, whose gap is wider. The values with HSE06's edges keep r²SCAN+rVV10's potential and Fermi level in the stack. The polarisation is the Berry phase of the crystal that repeats the middle, and the displacement field adds the electrons' response to the film's field, by PBEsol's optical permittivity. A layer's offset is null where it lacks a fifth or more of the bulk's anions. A contact is a pair within 1.2 times the sum of its covalent radii, and isn't a bond where anions lie between two metals.", "known_errors": "These ideal interfaces miss our marks against measured ones, which are rough, oxidised and full of defects. Our 52 barriers with HSE06's edges are a mean of 0.6 eV (28%) off, counting three that we couldn't calculate as wholly wrong, and their changes between electrodes 0.47 eV (94%), with 71% of signs right. In GaN the Fermi level always came out too near the valence band, by up to 1.2 eV. In our own tests, HSE06 in the whole stack differed from its edges alone by a mean of 0.15 eV, and by up to 0.7 (25%). An electrode twice as thick moved two stacks' barriers by up to 0.07 eV (3%), and Quantum ESPRESSO matched VASP's PBEsol barriers to a mean of 0.01 eV (under 1%). The barriers' changes on switching also miss our mark. Eight are a mean of 0.7 eV (130%) from measured ones, which is worse than guessing no change. SrRuO₃'s screening length on BaTiO₃ is 2.1 and 3.4 times two measured ones. An electrode twice as thick moved two stacks' changes by 0.05 eV (14 and 10%). Faces of nearly the same energy can have very different barriers, and the search can miss a lower one. Between HfO₂, Hf₀.₅Zr₀.₅O₂ and ZrO₂ on one electrode, beyond the usual shift between those films, 30% of the barriers differed by over 0.25 eV (14% of their mean), and the worst by 2.5 eV, which can reverse the change on switching. So such a difference may come from the face that was found, and not from the film or electrode.", "numerical_checks": "The relaxation took 11 DFT points, and left a largest force of 0.011 eV/Å. A single point with spin kept some moments, but changed the energy by under 0.005 eV a cell, which is too little to tell whether the stack is magnetic. A finer k-mesh moves PBEsol's barriers by up to 0.038 eV (2.1% of its gap), and the voltage across the film from -0.052 to -0.045 V (by 14%).", "doubts": ["Some of these results are doubtful; see the notes after them."], "the_film's_bulk": {"lattice": "stress-free", "atoms_in_its_cell": 5, "that_cell's_r²SCAN+rVV10_edges_A": [3.965, 3.965, 4.061], "angles_deg": [90.0, 90.0, 90.0], "gaps_eV": {"r²SCAN+rVV10": 2.23, "PBEsol": 1.83, "LDA": 1.78, "RPBE": 1.91, "TASK": 2.62, "HSE06": 3.33}, "the_polar_phase's_r²SCAN+rVV10_polarisation_across_the_film_uC_per_cm2": 34.4, "its_PBEsol_optical_permittivity": 5.65}, "the_electrodes": {"crystal": "fcc Pt", "face": "Pt(001)", "r²SCAN+rVV10_bulk_a_b_c_A": [3.935, 3.935, 3.935], "principal_strains_to_fit_the_film_percent": [0.8, 0.8], "atomic_planes": 5, "atoms_in_its_first_plane": {"Pt": 2}}, "polarised_upwards": {"outcome": "Its middle lost most of its polarisation across the film.", "between_the_outermost_cation_planes_A": 15.95, "r²SCAN+rVV10_in_the_middle": {"upward_polarisation_of_its_structure_at_no_field_uC_per_cm2": 1.9, "upward_displacement_field_uC_per_cm2": 1.7, "strain_across_the_film_percent": -1.6}, "r²SCAN+rVV10_cation_planes_from_the_bottom": {"height_A": [0.0, 1.98, 3.98, 5.97, 7.98, 9.97, 11.97, 13.96, 15.95], "cations'_offset_above_their_layer's_anions_A": [-0.05, 0.01, 0.01, 0.01, 0.01, 0.0, 0.0, 0.0, 0.06], "that_offset_in_the_bulk_A": [0.14, 0.13, 0.14, 0.13, 0.14, 0.13, 0.14, 0.13, 0.14], "states_at_the_Fermi_level_per_eV_and_cation": [0.16, 0.01, 0.052, 0.00069, 0.04, 0.00074, 0.06, 0.011, 0.17], "cations'_mean_Bader_charge_e": [2.15, 1.57, 2.3, 1.56, 2.31, 1.56, 2.3, 1.56, 2.15]}, "r²SCAN+rVV10_interfaces": {"bottom": {"outermost_cations_to_the_electrode's_first_plane_A": 2.07, "that_plane's_buckling_A": 0.0, "outermost_non-metals'_heights_beyond_those_cations_A": {"O": [-0.05, -0.05]}, "contacts_from_the_film_to_the_electrode": [{"pair": "O–Pt", "per_nm2": 12.7, "shortest_and_mean_A": [2.12, 2.12]}, {"pair": "Ti–Pt", "per_nm2": 25.4, "shortest_and_mean_A": [2.87, 2.87]}], "Bader_charge_of_the_electrode's_nearer_half_e_per_nm2": 0.03, "outermost_non-metals'_mean_Bader_charges_e": {"O": -1.15}, "search": "Of 4 structures relaxed on PET-MAD, no other was distinct and low enough to try in DFT."}, "top": {"outermost_cations_to_the_electrode's_first_plane_A": 2.07, "that_plane's_buckling_A": 0.0, "outermost_non-metals'_heights_beyond_those_cations_A": {"O": [-0.06, -0.06]}, "contacts_from_the_film_to_the_electrode": [{"pair": "O–Pt", "per_nm2": 12.7, "shortest_and_mean_A": [2.12, 2.12]}, {"pair": "Ti–Pt", "per_nm2": 25.4, "shortest_and_mean_A": [2.86, 2.86]}], "Bader_charge_of_the_electrode's_nearer_half_e_per_nm2": -0.02, "outermost_non-metals'_mean_Bader_charges_e": {"O": -1.15}, "search": "Of 4 structures relaxed on PET-MAD, no other was distinct and low enough to try in DFT."}}, "r²SCAN+rVV10_structure": {"formula": "Ti5O14Ba4Pt10", "cell_A": [[3.965, 0.0, 0.0], [0.0, 3.965, 0.0], [0.0, 0.0, 27.979]], "atoms_x_y_z_A": "Pt 0.00 0.00 -4.09; Pt 1.98 1.98 -4.05; Pt 1.98 0.00 -2.07; Pt 0.00 1.98 -2.07; Ti 1.98 1.98 0.00; O 1.98 0.00 0.05; O 0.00 1.98 0.05; O 1.98 1.98 1.97; Ba 0.00 0.00 1.98; O 1.98 0.00 3.97; O 0.00 1.98 3.97; Ti 1.98 1.98 3.98; Ba 0.00 0.00 5.97; O 1.98 1.98 5.97; O 1.98 0.00 7.97; O 0.00 1.98 7.97; Ti 1.98 1.98 7.98; Ba 0.00 0.00 9.97; O 1.98 1.98 9.97; Ti 1.98 1.98 11.97; O 1.98 0.00 11.97; O 0.00 1.98 11.97; Ba 0.00 0.00 13.96; O 1.98 1.98 13.96; O 1.98 0.00 15.89; O 0.00 1.98 15.89; Ti 1.98 1.98 15.95; Pt 1.98 0.00 18.01; Pt 0.00 1.98 18.01; Pt 1.98 1.98 20.00; Pt 0.00 0.00 20.03; Pt 1.98 0.00 21.96; Pt 0.00 1.98 21.96"}}, "notes_on_the_results": {"doubts": ["The film is too thin for its middle to be clear of its faces' distortions. ", "In this stack, the film didn't keep its starting state throughout. Its middle lost most of its polarisation across the film.", "In this stack, in r²SCAN+rVV10 a band edge at a face is past the Fermi level, so carriers have spilled into the film and fill its middle. "]}, "run_times": ["r²SCAN+rVV10 relaxation of the film's bulk crystal in VASP (5 atoms): 494 s on 32 vCPUs (AMD EPYC).", "r²SCAN+rVV10, PBEsol, LDA, RPBE, TASK band edges of the film's bulk crystal in VASP (5 atoms): 51 s on 32 vCPUs (AMD EPYC).", "HSE06 band edges of the film's bulk crystal in VASP (5 atoms): 881 s on 32 vCPUs (AMD EPYC).", "r²SCAN+rVV10 Berry phases and PBEsol optical permittivity of the film's bulk crystal in VASP (5 atoms): 1,003 s on 32 vCPUs (AMD EPYC).", "r²SCAN+rVV10 relaxation of an electrode's bulk crystal in VASP (4 atoms): 309 s on 16 vCPUs (AMD EPYC).", "search for an interface's structure with the learned potential PET-MAD, 2 runs (28 atoms): 26 to 28 s each on 8 vCPUs (AMD EPYC).", "first relaxation of a capacitor with the learned potential PET-MAD (33 atoms): 12 s on 8 vCPUs (AMD EPYC).", "r²SCAN+rVV10 relaxation of a capacitor in VASP, with steps from PET-MAD (33 atoms): 717 s on 32 vCPUs (Intel Xeon).", "r²SCAN+rVV10 single point of a capacitor in VASP, with Bader charges by critic2 (33 atoms): 145 s on 32 vCPUs (AMD EPYC).", "PBEsol, LDA, RPBE single points of a capacitor in VASP (33 atoms): 165 s on 32 vCPUs (AMD EPYC).", "PBEsol single point of a capacitor in VASP (33 atoms): 75 s on 32 vCPUs (Intel Xeon).", "r²SCAN+rVV10 single point of a capacitor with spin in VASP (33 atoms): 308 s on 32 vCPUs (AMD EPYC).", "TASK single point of a capacitor in VASP (33 atoms): 103 s on 32 vCPUs (AMD EPYC).", "r²SCAN+rVV10 band edges and Berry phase of a crystal that repeats the film's middle in VASP (5 atoms): 114 s on 32 vCPUs (AMD EPYC)."]}